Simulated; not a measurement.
{"formula": "TlUCl4", "space_group": "C2/c", "property": "band gap", "method": {"name": "HSE06, without phonons or spin–orbit coupling", "program": "dft", "known_error": "We have no test on such magnets, and in our tests on four magnetic dioxides of actinides HSE06 missed the measured gap by 0.3 eV on average."}, "notes": ["Spin–orbit coupling, which is left out, may narrow or close this gap.", "In our tests on 202 insulators with thallium, it took 0.15 eV off the gap in the median, and up to 1.0.", "HSE06's band edges were sought on its k-mesh, at points where the ground state's bands lie at or near their edges, and where its own levels pointed to a narrower gap. So a place that symmetry doesn't fix is usually taken from those bands, and is only rough.", "HSE06 with spin–orbit coupling isn't set up here for magnets.", "Coordinates of k are in the reciprocal axes of the conventional cell.", "The remaining notes are on the crystal's structure and ground state.", "The ground state's moments on uranium are the spins alone, without the orbital moments that spin–orbit coupling brings. The real moments on uranium, and their order, may be quite different, or they may vanish.", "The ground state's two gaps alone don't show whether spin–orbit coupling has inverted the bands.", "r²SCAN+U can choose the wrong magnetic order, or give one to a crystal that really has none."], "caution": "The crystal's structure or ground state is in some doubt; see the notes after the results.", "values": {"band_gap_eV": 0.84, "gap_type": "direct", "valence_top_at": "near k = (0.51, 0, 0)", "conduction_bottom_at": "near k = (0.51, 0, 0)", "least_direct_gap_eV": 0.84, "band_gap_with_spin_orbit_eV": null, "sizes_of_the_largest_moments_within_atomic_spheres_μB": {"U": 2.59}}, "structure": {"cell": {"a": 9.373, "b": 13.642, "c": 6.87, "beta": 122.33}, "sites": [["Tl", "4e", 0, 0.1387, 0.25], ["U", "4e", 0, 0.5033, 0.25], ["Cl", "8f", 0.0908, 0.3397, 0.5601], ["Cl", "8f", 0.2218, 0.0532, 0.7916]], "relaxed_in": "r²SCAN+U (U = 1 eV on uranium)", "starting_structure": "a calculated one from the Alexandria database"}, "ground_state": {"method": "r²SCAN+U", "program": "dft", "energy_above_hull_meV_per_atom": 99, "band_gap_eV": 0.33, "band_gap_with_spin_orbit_eV": 0.45, "magnetic_order": "ferromagnetic", "kind_of_order_is_decided_in_this_method": false}, "notes_on_the_results": {"notes": ["Both edges belong to the majority spin.", "The conduction bands are as low at Γ, to within 0.01 eV.", "The remaining notes are on the crystal's structure and ground state.", "The magnetic order is undecided, since the lowest states are too close to rank with confidence."]}, "run_times": {"this_property": ["HSE06 single point with band energies, 2 runs (12 atoms, 3×3×3 k-mesh, bands at 9 k-points, spin-polarised): 4.5 to 10 min each on 16 vCPUs.", "PBEsol+U single point, 2 runs (12 atoms, 12 k-points, spin-polarised): 29 s to 4.7 min each on 4 vCPUs (Intel Xeon).", "PBEsol+U search for the lowest filling of the orbitals (12 atoms, 12 k-points, spin-polarised, light settings): 3.2 min on 4 vCPUs (Intel Xeon).", "Together these used 4.6 vCPU-hours."]}}